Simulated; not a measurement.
{"fragment": "MoBr2", "formula": "MoBr2", "face": "Mo(321)", "about": "Part of a network of reactions for the thermal atomic layer deposition of Mo on itself. The slab was cut from the crystal at rev-vdW-DF2's lattice (a = 3.149 Å), and is 8.2 Å thick, with its lowest 45% of atoms held. It has narrow (110) terraces, between close-packed steps. In rev-vdW-DF2's tests of this slab with Cl, CO and an adatom, a finer k-mesh than the energies' moved an energy of adsorption by up to 0.02 eV (0.9%), a wider cell (where the site was the same) by 0.010 eV (0.5%), and more held layers by 0.007 eV (0.4%), where the percentages are of those energies' mean size.", "method": "Plane-wave PAW DFT. rev-vdW-DF2 made the structures and vibrations, from starts that learned potentials proposed, and r²SCAN+rVV10, optB88-vdW and RPBE are single points on those structures. optB88-vdW is close kin to rev-vdW-DF2, so their agreement shows little, and RPBE has no dispersion, so it binds large fragments too weakly. A star marks what is adsorbed. Each fragment is alone in its cell on a clean face, where a film that grows is crowded and rough. Energies are electronic, with no zero-point energy unless they say so. The slab is Mo66, with its lowest 30 atoms held, in a cell of 1.11 nm² by 25 Å, with a dipole correction. Its k-mesh is 2×2 shifted for structures and 3×3 for energies, which are extrapolated from a Gaussian smearing of 0.2 eV. Each energy had a search for lower electronic states. rev-vdW-DF2's also tested for a magnet, and the other methods have spin only where it found one. Free molecules and solids were relaxed in rev-vdW-DF2 too, in cells and meshes of their own, and each method has one cutoff for them and the slab. Atoms count as bonded within 1.22 times the sum of their covalent radii plus 0.1 Å, and hollows of different stacking aren't told apart. Wavenumbers are with the slab held still, so by the reduced mass the stretch of a bond to one of its atoms is too low, by up to about half where that atom is much the lighter.", "search": "The learned potential PET-MAD relaxed 112 starts, which were made by docking it at random sites. It then tried 64 changes to the lowest. Another learned potential relaxed 144 more starts. DFT relaxed 5 of the proposed structures.", "known_errors": ["Against 9 binding energies of H, O and small molecules on Ru, Rh and Ir, derived from measurements, the mean absolute error was 0.33 eV (29% of the mean size) in rev-vdW-DF2, 0.49 (43%) in r²SCAN+rVV10, 0.33 (29%) in optB88-vdW and 0.29 (25%) in RPBE. In rev-vdW-DF2, all of them were too strong. RPBE's error is mostly that of NH₃ and two alkanes, which it binds too weakly or not at all. In rev-vdW-DF2, 7 differences between them of over 0.2 eV (0.61 on average) were 25% off, and 100% had the right sign. So rev-vdW-DF2 missed our pass mark (0.2 eV and 25%, with differences under 50% off and 85% right in sign). Trends between faces are barely tested. No measured case had a halogen, a precursor or a large ligand, or was on Mo or a compound.", "In all 26 whole reactions that were checked against tabulated enthalpies (of metal halides, carbonyls and RuO₄), all four methods put the way from the gaseous precursor to the film too far uphill, by a mean 1.6 to 1.9 eV a molecule (47% to 57% of the mean size). Their spread doesn't show this error, and how it's shared among the steps is unknown.", "A random 75 early fragments were searched again, about three times as hard and from another seed. In rev-vdW-DF2 that found a state over 0.1 eV lower (3% of a mean formation energy) in 6 of them, by at most 0.8 eV. The larger ones among them had had about 50 to 65 starts on PET-MAD, where later ones have 112."], "first_starts_that_became_something_else_on_PET-MAD": {"MoBr* + Br*": 48, "Mo* + 2 Br*": 10}, "formation_energy_eV": {"reaction": "Mo(solid) + 2 HBr(g) → MoBr2* + H2(g)", "rev-vdW-DF2": -4.31, "r²SCAN+rVV10": -4.65, "optB88-vdW": -4.41, "RPBE": -3.43, "range": "1.22 eV, 29% of their mean size (0.34 eV without RPBE)", "signs": "agree"}, "in_rev-vdW-DF2": {"bonded": "Mo to 6 Mo; Br to 1 Mo; Br to 2 Mo", "bonds_to_the_slab_Å": {"Mo1–Mo(s)": [2.4, 2.62, 2.78, 2.86, 3.0, 3.01], "Br2–Mo(s)": [2.67], "Br3–Mo(s)": [2.66, 2.71]}, "own_bonds_Å": {"Mo1–Br2": 2.62, "Mo1–Br3": 2.76}, "bader_charge_e": -0.78, "bader_charges_e": {"Mo1": 0.27, "Br2": -0.53, "Br3": -0.53}, "work_function_eV": {"clean": 4.45, "with_it": 4.54}, "d_band_centre_of_the_bonded_atoms_when_clean_eV": -0.2, "largest_move_of_a_slab_atom_Å": 0.11, "wavenumbers_cm-1": "36 64 75 88 119 127 160 180 222", "poses_and_their_eV_above_it_on_the_structures_mesh": [["Mo to 6 Mo; Br to 1 Mo; Br to 2 Mo", 0.0], ["Mo to 6 Mo; Br to 2 Mo (×2)", 0.05]], "structure_Å": "Mo1 0.00 0.00 0.72; Br2 -0.46 2.27 1.95; Br3 -1.66 -1.49 2.35; Mo(s) 1.18 -1.78 -1.40; Mo(s) -0.87 0.13 -1.52; Mo(s) 0.12 2.51 -0.64; Mo(s) 2.12 0.64 -0.68; Mo(s) -2.85 -0.63 0.07; Mo(s) -0.81 -2.59 0.08"}, "doubts": ["Some of these results are doubtful; see the notes after them."], "notes_on_the_results": {"doubts": ["In DFT 2 of its 5 starts didn't stay whole, and the lowest of those became Mo* + 2 Br*, so this minimum may be a high and short-lived one, whose energy is no guide to how strongly the face binds it."]}, "run_times": ["a search for a fragment's poses with the learned potential PET-MAD (69 atoms): 280 s on 16 vCPUs (AMD EPYC).", "relaxations with a learned potential, and not DFT (69 atoms): 21 s on one shared H100.", "rev-vdW-DF2 relaxation of a slab, 6 runs (66 to 69 atoms): 29 to 216 s each on 16 vCPUs (AMD EPYC, Intel Xeon).", "rev-vdW-DF2 single point on a slab, with a search for lower electronic states, 4 runs (66 to 69 atoms): 16 to 702 s each on 16 vCPUs (AMD EPYC, Intel Xeon).", "r²SCAN+rVV10 single point on a slab, with a search for lower electronic states, 2 runs (66 to 69 atoms): 117 to 139 s each on 16 vCPUs (AMD EPYC).", "optB88-vdW single point on a slab, with a search for lower electronic states, 2 runs (66 to 69 atoms): 36 to 43 s each on 16 vCPUs (AMD EPYC).", "RPBE single point on a slab, with a search for lower electronic states, 2 runs (66 to 69 atoms): 30 to 34 s each on 16 vCPUs (AMD EPYC).", "rev-vdW-DF2 force constants of an adsorbate by finite differences in the DFT code (69 atoms): 208 s on 16 vCPUs (AMD EPYC)."]}